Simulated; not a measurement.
{"formula": "Sc5GeSe5", "space_group": "C2/m", "property": "optical response and colour of a metal", "method": {"name": "r²SCAN", "program": "dft", "known_error": "In our tests on 21 metals, its reflectance near 633 nm missed the measured one by 4 percentage points in the median, but by 19 to 28 in copper, TiN and AuAl₂, and in an earlier test by 38 in VN."}, "notes": ["The spectrum is that of independent particles, without local fields or spin–orbit coupling. The free electrons' damping isn't calculated, but taken as 0.1 eV. The transitions between bands are smeared by 0.1 eV, and their lifetimes, which would smooth peaks and dips, are left out.", "A reflectance is a flat surface's at normal incidence, and the colour is that of its mirror reflection in daylight. They and ε are means over polarisations. The film is free-standing and has that mean ε, and the sunlight is AM1.5G. The sphere is far smaller than the wavelength, and a value for a range is a mean over photon energy.", "The lowest plasmon is taken as the first energy at which ε₁ rises through zero with an ε₂ under 2, or under 5 if that zero is sharp. The strongest peak of energy loss can lie far higher."], "values": {"unscreened_plasma_energy_of_free_electrons_eV": 2.82, "least_unscreened_plasma_energy_over_polarisations_eV": 2.57, "polarisation_of_plasmon_and_onset": "in the direction in which the crystal conducts best", "lowest_plasmon_eV": 0.9, "interband_onset_eV": null, "width_of_clear_window_above_plasmon_eV": 0.16, "reflectance_percent": {"450 nm": 33, "550 nm": 32, "633 nm": 31, "650 nm": 32}, "permittivity_at_633_nm": {"ε1": 7.7, "ε2": 7.2}, "interband_ε2": {"0.5 eV": 3.0, "0.75 eV": 3.8, "1 eV": 2.1, "1.25 eV": 3.6, "1.5 eV": 6.2, "2 eV": 7.1, "3 eV": 8.8, "5 eV": 7.3}, "colour_CIELAB": {"L*": 63, "a*": 0, "b*": -2, "C*": 2}, "sunlight_absorbed_by_an_opaque_piece_percent": 66, "daylight_through_a_10_nm_film_percent": 47, "width_of_hyperbolic_range_eV": 0.0, "absorption_of_a_small_sphere_in_water_um2_per_um3": {"400 to 700 nm": 11, "700 to 1350 nm": 4.8}, "mean_interband_ε2_from_800_to_2500_nm": 3.6}, "structure": {"cell": {"a": 12.214, "b": 5.449, "c": 7.696, "beta": 108.43}, "sites": [["Sc", "2a", 0, 0, 0], ["Sc", "4i", 0.3383, 0, 0.6698], ["Sc", "4i", 0.3407, 0, 0.1707], ["Ge", "2b", 0, 0.5, 0], ["Se", "2d", 0, 0.5, 0.5], ["Se", "4i", 0.1699, 0, 0.3341], ["Se", "4i", 0.1697, 0, 0.8365]], "relaxed_in": "r²SCAN", "starting_structure": "a calculated one from the Alexandria database"}, "ground_state": {"method": "r²SCAN", "program": "dft", "energy_above_hull_meV_per_atom": 0, "magnetic_order": "none"}, "notes_on_the_results": {"notes": ["The free electrons' plasma energy is 2.82 eV (3.1 along b, 2.8 at 47° from c and 2.6 at 28° from a). The plasmon is given for light polarised in the direction in which the crystal conducts best. With the transitions between bands, the lowest plasmon lies at 0.90 eV, where that polarisation's ε₁ rises through zero and ε₂, with the free electrons' part, is 1.9.", "Up to 8 eV, the mean ε₂ of the transitions between bands has a local peak of 10 at 3.3 eV. For light polarised in the direction in which the crystal conducts best, the ε₂ of the transitions between bands is already over 1 at 0.3 eV, the lowest energy that is looked at, so no onset is given. But it falls under 1 higher up. Counting only energies below 5 eV, it stays there longest from 0.71 eV, and that stretch ends at 1.06 eV. It stays under 1 from the plasmon up to 1.06 eV, which is a clear window of 0.16 eV.", "At 633 nm, depending on the polarisation, the reflectance runs from 30 to 34%, a contrast of 4 points.", "Between 0.5 and 5 eV, a small sphere of it in water absorbs with its most prominent peak at 0.81 eV, where its cross-section for each volume is 22 μm² per μm³ and ε is −3.5 + 2.5i for the polarisation that absorbs most. By 5 eV that cross-section has risen further, to 46. The sphere's plasmon needs ε₁ near −3.5 and a small ε₂.", "From 7.19 eV to 7.73 eV, ε₁ is negative for one polarisation and positive for another, and that is the widest of several such stretches. But to count as hyperbolic it has to be larger in size than ε₂ in both, and no such range is 0.05 eV wide. Within that stretch it comes nearest at 7.40 eV, where ε is −0.55 + 5.3i along b and 0.60 + 5.3i at 13° from a."]}, "run_times": {"this_property": ["r²SCAN single point with independent-particle optics (11 atoms, 240 k-points, 94 empty bands): 46 min on 16 vCPUs (AMD EPYC)."]}}